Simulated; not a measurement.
{"step": "Ru(cyclo[CCHCHCHCH])(Cp)* → Ru(Cp)* + cyclo[CCHCHCHCH]*", "abbreviations": {"Cp": "cyclopentadienyl, C5H5"}, "face": "RuAl(100)", "about": "Part of a network of reactions for the thermal atomic layer deposition of RuAl on itself. The slab was cut from the crystal at rev-vdW-DF2's lattice (a = 2.993 Å), and is 8.8 Å thick, with its lowest 57% of atoms held and Al outermost. In rev-vdW-DF2 it had the lowest surface energy of 8 endings of 5 low-index faces that aren't polar, each in its smallest cell, at chemical potentials midway between those of the film's equilibria with its two neighbouring solids. In rev-vdW-DF2's tests of this slab with Cl, CO and an adatom, a finer k-mesh than the energies' moved an energy of adsorption by up to 0.02 eV (0.9%), a wider cell (where the site was the same) by 0.02 eV (0.9%), and more held layers by 0.02 eV (1.2%), where the percentages are of those energies' mean size.", "method": "Plane-wave PAW DFT in our DFT code. rev-vdW-DF2 made the structures and vibrations, from starts that learned potentials proposed, and r²SCAN+rVV10, optB88-vdW and RPBE are single points on those structures. optB88-vdW is close kin to rev-vdW-DF2, so their agreement shows little, and RPBE has no dispersion, so it binds large fragments too weakly. A star marks what is adsorbed. Each fragment is alone in its cell on a clean face, where a film that grows is crowded and rough. Energies are electronic, with no zero-point energy unless they say so. The slab is Al72Ru54, with its lowest 72 atoms held, in a cell of 1.61 nm² by 27.5 Å, with a dipole correction. Its k-mesh is 2×2 shifted for structures and 3×3 for energies, which are extrapolated from a Gaussian smearing of 0.2 eV. Each energy had a search for lower electronic states. rev-vdW-DF2's also tested for a magnet, and the other methods have spin only where it found one. Wavenumbers are with the slab held still, so by the reduced mass the stretch of a bond to one of its atoms is too low, by up to about half where that atom is much the lighter. Reactants and products are each at their lowest found, and apart, from runs that aren't among those timed here. Atoms count as bonded within 1.22 times the sum of their covalent radii plus 0.1 Å, and hollows of different stacking aren't told apart.", "search": "The learned potential PET-MAD began 32 scans, and refined the lowest, which it also tried at 24 other places. Another learned potential climbed from 32 copies of the lowest tops. DFT tried 3 of the lowest paths, and a lower one may exist. Moves between sites and conformers are taken to be faster than the step. One calculator jumped between all these structures, which is the likely cause of any warning on its trajectory's energy.", "known_errors": ["Against 15 barriers of small molecules on Ru, Rh, Ir and NiAl, derived from measurements (three are those of functionals that match molecular beams, one of them RPBE), the mean absolute error was 0.41 eV (46% of the mean size) in rev-vdW-DF2, 0.50 (55%) in r²SCAN+rVV10, 0.35 (39%) in optB88-vdW and 0.16 (18%) in RPBE. On average rev-vdW-DF2 put the 7 from the gas 0.56 eV (77%) too low, the 5 splittings on the surface 0.29 eV (31%) too low and the 3 recombinations 0.28 eV (22%) too high. In rev-vdW-DF2, 29 differences between them of over 0.2 eV (0.87 on average) were 58% off, and 86% had the right sign. So rev-vdW-DF2 missed our pass mark (0.2 eV and 25%, with differences under 50% off and 85% right in sign). RPBE met it. Trends between faces are barely tested. No measured case had a halogen, a precursor or a large ligand, or was on Mo or a silicide.", "In all 26 whole reactions that were checked against tabulated enthalpies (of metal halides, carbonyls and RuO₄), all four methods put the way from the gaseous precursor to the film too far uphill, by a mean 1.6 to 1.9 eV a molecule (47% to 57% of the mean size). Their spread doesn't show this error, and how it's shared among the steps is unknown.", "A random 162 steps were searched again on PET-MAD alone, about three times as hard and from another seed. In rev-vdW-DF2 its top was over 0.1 eV lower (about 14% of a typical barrier) in 24, and that much higher in 11. Only 10 of the lower ones were converged saddles that lead to the products, and those were at most 0.5 eV lower.", "As a test of the program alone, VASP made r²SCAN+rVV10 single points on the same structures for 1099 steps of smaller fragments without spin. Its barriers differed from our DFT code's by a mean 0.004 eV (0.6% of their mean size), and by at most 0.03."], "outcome": "The top is a saddle that was converged on DFT's forces, with a negative curvature along its mode. DFT relaxations from its two sides gave the structures before and after it. Those could stop at 0.05 eV/Å, so either may be a shelf and no true minimum.", "top_above_the_reactants_eV": {"rev-vdW-DF2": 0.68, "r²SCAN+rVV10": 0.73, "optB88-vdW": 0.63, "RPBE": 0.59, "range": "0.14 eV, 21% of their mean size (0.10 eV without RPBE)"}, "reaction_energy_eV": {"rev-vdW-DF2": 0.02, "r²SCAN+rVV10": 0.15, "optB88-vdW": -0.06, "RPBE": -0.24, "range": "0.39 eV, 332% of their mean size (0.21 eV without RPBE)", "signs": "differ"}, "rates": {"about": "By transition-state theory, at kT/h over the highest in free energy of the top and the two sides, with no tunnelling, diffusion or count of equivalent paths. Where two fragments meet, a constant is per site, and is to be multiplied by both coverages. The adsorbate's atoms vibrate harmonically on a rigid slab, with imaginary modes and those under 50 cm⁻¹ raised to that, which understates the entropy of what is loosely bound.", "°C": [200, 300, 400], "forward": {"rev-vdW-DF2_zero_point_change_to_the_top_eV": -0.04, "rev-vdW-DF2_prefactor_over_the_top_at_300_°C_per_s": "7.9e+12", "log10_rate_constant_per_s": {"rev-vdW-DF2": [6.0, 7.3, 8.1], "r²SCAN+rVV10": [5.5, 6.8, 7.7], "optB88-vdW": [6.6, 7.7, 8.5], "RPBE": [7.0, 8.1, 8.8], "range": [1.5, 1.3, 1.1], "range_without_RPBE": [1.1, 0.9, 0.8]}}, "backward": {"rev-vdW-DF2_zero_point_change_to_the_top_eV": -0.02, "rev-vdW-DF2_prefactor_over_the_top_at_300_°C_per_s": "3.5e+12", "log10_rate_constant_per_s": {"rev-vdW-DF2": [5.7, 6.9, 7.7], "r²SCAN+rVV10": [6.6, 7.6, 8.4], "optB88-vdW": [5.4, 6.7, 7.5], "RPBE": [3.9, 5.4, 6.5], "range": [2.7, 2.2, 1.9], "range_without_RPBE": [1.2, 0.9, 0.9]}}}, "in_rev-vdW-DF2": {"apart": {"Ru(cyclo[CCHCHCHCH])(Cp)*": "Ru to 4 Al and 1 Ru; C to 1 Al", "Ru(Cp)*": "Ru to 4 Al and 1 Ru", "cyclo[CCHCHCHCH]*": "C to 1 Al (×3)"}, "along_the_path": {"before": {"eV_against_the_top_on_the_structures_mesh": -0.65, "parting_Ru1–C12_Å": 2.22, "bonded": "Ru to 4 Al and 1 Ru; C to 1 Al"}, "top": {"eV_against_the_top_on_the_structures_mesh": 0.0, "parting_Ru1–C12_Å": 3.15, "bonded": "Ru to 4 Al and 1 Ru; C to 1 Al (×3)"}, "after": {"eV_against_the_top_on_the_structures_mesh": -0.21, "parting_Ru1–C12_Å": 3.7, "bonded": "Ru to 4 Al and 1 Ru; C to 1 Al (×3)"}}, "at_the_top": {"bonds_to_the_slab_Å": {"Ru1–Al(s)": [2.52, 2.55, 2.55, 2.71], "Ru1–Ru(s)": [2.96], "C12–Al(s)": [2.03], "C13–Al(s)": [2.36], "C19–Al(s)": [2.36]}, "own_bonds_Å": {"Ru1–C2": 2.24, "Ru1–C4": 2.23, "C2–C4": 1.42, "Ru1–C6": 2.23, "C4–C6": 1.44, "Ru1–C8": 2.24, "C6–C8": 1.42, "Ru1–C10": 2.2, "C2–C10": 1.44, "C8–C10": 1.44, "C12–C13": 1.44, "C13–C15": 1.44, "C15–C17": 1.4, "C12–C19": 1.44, "C17–C19": 1.44}, "bader_charge_e": -2.68, "bader_charges_e": {"Ru1": -1.02, "C2": -0.09, "C4": -0.09, "C6": -0.09, "C8": -0.09, "C10": -0.13, "C12": -0.58, "C13": -0.35, "C15": -0.11, "C17": -0.11, "C19": -0.35}, "work_function_eV": {"clean": 3.39, "with_it": 3.52}, "d_band_centre_of_the_bonded_atoms_when_clean_eV": -1.23, "largest_move_of_a_slab_atom_Å": 0.16, "wavenumbers_cm-1": "100i 46 53 65 73 111 132 140 153 171 221 296 330 333 370 539 555 556 617 622 702 741 768 771 788 792 818 818 827 848 855 883 968 971 982 983 1029 1034 1038 1089 1094 1122 1234 1266 1295 1321 1331 1349 1380 1403 1411 3027 3028 3083 3095 3112 3131 3135 3145 3155", "structure_Å": "Ru1 0.00 0.00 1.66; C2 -1.18 0.95 3.31; H3 -2.21 1.29 3.24; C4 -0.73 -0.34 3.74; H5 -1.36 -1.18 4.01; C6 0.71 -0.33 3.74; H7 1.34 -1.17 4.03; C8 1.16 0.95 3.32; H9 2.19 1.29 3.26; C10 -0.01 1.74 3.01; H11 -0.01 2.80 2.76; C12 0.00 -3.14 1.91; C13 1.14 -3.94 2.25; H14 2.16 -3.54 2.37; C15 0.70 -5.21 2.75; H16 1.34 -6.01 3.12; C17 -0.70 -5.21 2.75; H18 -1.34 -6.01 3.12; C19 -1.14 -3.94 2.25; H20 -2.16 -3.54 2.37; Ru(s) 0.00 -0.10 -1.30; Al(s) -2.05 -0.10 0.14; Al(s) 0.00 1.98 0.09; Al(s) 2.05 -0.10 0.14; Al(s) 0.00 -2.22 0.10; Al(s) 2.01 -4.29 0.08; Al(s) -2.01 -4.29 0.08"}}, "notes": ["Whatever has over nine atoms other than H is in a wider cell than the rest. Each energy is taken against its own cell's clean slab."], "run_times": ["a search for a fragment's poses with the learned potential PET-MAD (146 atoms): 1,585 s on 16 vCPUs (AMD EPYC).", "a search for a step's saddles with the learned potential PET-MAD (146 atoms): 1,289 s on 16 vCPUs (AMD EPYC).", "rev-vdW-DF2 search for a saddle and its ends in our DFT code, with the learned potential PET-MAD choosing the steps, 2 runs (146 atoms): 986 to 2,377 s each on 16 vCPUs (AMD EPYC, Intel Xeon).", "rev-vdW-DF2 relaxation of a slab in our DFT code (126 atoms): 84 s on 16 vCPUs (AMD EPYC).", "rev-vdW-DF2 single point on a slab in our DFT code, with a search for lower electronic states, 3 runs (126 to 146 atoms): 52 to 523 s each on 16 vCPUs (AMD EPYC).", "r²SCAN+rVV10 single point on a slab in our DFT code, with a search for lower electronic states, 2 runs (126 to 146 atoms): 325 to 362 s each on 16 vCPUs (AMD EPYC).", "optB88-vdW single point on a slab in our DFT code, with a search for lower electronic states, 2 runs (126 to 146 atoms): 91 to 114 s each on 16 vCPUs (AMD EPYC).", "RPBE single point on a slab in our DFT code, with a search for lower electronic states, 2 runs (126 to 146 atoms): 63 to 94 s each on 16 vCPUs (AMD EPYC).", "searches for saddles and their ends with a learned potential, and not DFT (146 atoms): 24 s on one shared H100.", "rev-vdW-DF2 force constants of an adsorbate by finite differences in our DFT code, 4 runs (146 atoms): 965 to 1,243 s each on 16 vCPUs (AMD EPYC, Intel Xeon)."]}